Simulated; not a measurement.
{"formula": "BaAcNpN4", "space_group": "I4mm", "property": "band gap", "method": {"name": "HSE06, without phonons or spin–orbit coupling, but for the values that name the coupling", "program": "dft", "known_error": "In our three tests on gaps that end in an empty f level, HSE06 without spin–orbit coupling lay 0 to 1.1 eV above the measured optical gap."}, "notes": ["The change that spin–orbit coupling makes to the gap is from HSE06 made self-consistent with it.", "Coordinates of k are in the reciprocal axes of the conventional cell.", "The remaining notes are on the crystal's structure and ground state.", "The ground state's two gaps alone don't show whether spin–orbit coupling has inverted the bands."], "values": {"band_gap_eV": 1.63, "gap_type": "direct", "valence_top_at": "zone-boundary point k = (0.5, 0.5, 0)", "conduction_bottom_at": "zone-boundary point k = (0.5, 0.5, 0)", "least_direct_gap_eV": 1.63, "band_gap_with_spin_orbit_eV": 0.85, "gap_type_with_spin_orbit": "indirect", "least_direct_gap_with_spin_orbit_eV": 1.15}, "structure": {"cell": {"a": 4.303, "c": 13.275}, "sites": [["Ba", "2a", 0, 0, 0], ["Ac", "2a", 0, 0, 0.2901], ["Np", "2a", 0, 0, 0.6455], ["N", "2a", 0, 0, 0.4938], ["N", "2a", 0, 0, 0.7982], ["N", "4b", 0, 0.5, 0.156]], "relaxed_in": "r²SCAN", "starting_structure": "a calculated one from the Alexandria database"}, "ground_state": {"method": "r²SCAN", "program": "dft", "energy_above_hull_meV_per_atom": 58, "band_gap_eV": 0.58, "band_gap_with_spin_orbit_eV": 0.05, "magnetic_order": "none"}, "run_times": {"this_property": ["HSE06 single point with band energies (7 atoms, 147 k-points, bands at 7 k-points): 4.9 min on 16 vCPUs (Intel Xeon).", "HSE06+SOC single point with band energies (7 atoms, 147 k-points, bands at 3 k-points): 93 min on 32 vCPUs (Intel Xeon).", "Together these used 51 vCPU-hours."]}}